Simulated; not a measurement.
{"formula": "Rb3InBi2", "space_group": "Ibam", "property": "effective masses", "method": {"name": "r²SCAN+rVV10 without spin–orbit coupling or phonons, as the bare bands' conductivity masses, averaged over each edge's carriers at 300 K", "program": "The DFT code and BoltzTraP2 26.3.1", "known_error": "In our tests on two lead chalcogenides, of whose gaps spin–orbit coupling takes much, masses without it were about four times the measured ones or more."}, "notes": ["A carrier's mass is the harmonic mean over directions.", "The distance to the next band is the least at one k-point, among the states within 0.1 eV of the edge.", "Coordinates of k are in the reciprocal axes of the conventional cell.", "The remaining notes are on the crystal's structure and ground state.", "The ground state's two gaps alone don't show whether spin–orbit coupling has inverted the bands.", "Without spin–orbit coupling, the gap in r²SCAN+rVV10 of a compound of Pb, Bi or Po can be far wider than the real one, as it is in PbTe and Bi₂Te₃.", "With spin–orbit coupling a gap in r²SCAN+rVV10 is usually too narrow, unless the bands are inverted, so it needn't be nearer the real one than the gap without."], "caution": "Some of these results are doubtful; see the notes after them.", "structure": {"cell": {"a": 8.781, "b": 15.905, "c": 7.687}, "sites": [["Rb", "4a", 0, 0, 0.25], ["Rb", "8j", 0.2049, 0.3278, 0], ["In", "4b", 0.5, 0, 0.25], ["Bi", "8j", 0.191, 0.5994, 0]], "relaxed_in": "r²SCAN+rVV10", "starting_structure": "a calculated one from the Alexandria database"}, "values": {"electron_mass_mₑ": 0.1, "electron_masses_by_direction_mₑ": {"along a": 0.093, "along c": 0.1, "along b": 0.12}, "electron_density_of_states_mass_mₑ": 0.095, "effective_density_of_conduction_states_at_300_K_per_cm3": 7.3e+17, "conduction_bottom_at": "Γ", "distance_to_the_next_conduction_band_eV": 0.91, "hole_mass_mₑ": 1.8, "hole_masses_by_direction_mₑ": {"along c": 1.1, "along a": 1.5, "along b": 6.6}, "hole_density_of_states_mass_mₑ": 3.0, "effective_density_of_valence_states_at_300_K_per_cm3": 1.3e+20, "valence_top_at": "near k = (0, 0.47, 0)", "distance_to_the_next_valence_band_eV": 0.01}, "ground_state": {"method": "r²SCAN+rVV10", "program": "dft", "energy_above_hull_meV_per_atom": 0, "magnetic_order": "none"}, "notes_on_the_results": {"notes": ["Spin–orbit coupling, which is left out, takes much of HSE06's gap, so the real masses may be far from these, and even several times lighter.", "Spin–orbit coupling may invert these bands, which would make these masses false.", "With spin–orbit coupling the valence top is at Γ, so the holes' masses may differ from these."]}, "run_times": {"this_property": ["r²SCAN+rVV10 single point with band energies, 6 runs (12 atoms, 48 k-points): from 9 s (bands at 26 k-points) to 37 s (bands at 320 k-points) on 16 vCPUs (AMD EPYC), summing to 2.1 min.", "BoltzTraP2, band interpolation and Boltzmann transport (12 atoms, 5 bands, 557 irreducible k-points): 10 s on 4 vCPUs (Intel Xeon).", "Together these used 34 vCPU-minutes."]}}